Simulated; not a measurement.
{"formula": "Na2Ba4Tc2O11", "space_group": "Amm2", "property": "electric field gradients and quadrupole couplings", "method": {"name": "r²SCAN", "program": "dft", "known_error": "In our tests on 74 crystals, none a known magnet or with a U, 83 quadrupole couplings lay typically 10% from the measured ones, but small ones can be far off, and in four salts with nearly degenerate d orbitals Fe's Mössbauer splittings were mostly 1.6 to 3 times too large."}, "notes": ["The gradients are for atoms at rest. Vzz is the tensor's principal value of largest size. A coupling is the size of eQVzz/h, for the isotope's tabulated quadrupole moment Q (Stone, IAEA, INDC(NDS)-0833, 2021). A site's number counts its element's sites in the structure's order.", "The gradients are those of the magnetic state, whose order, uneven filling of the orbitals or slight distortion can give a site a gradient or an asymmetry that the structure's symmetry forbids. Where it makes a site's atoms differ, the largest is given. An NQR line leaves out the hyperfine field of that order, which would split it.", "The remaining notes are on the crystal's structure and ground state.", "r²SCAN can choose the wrong magnetic order, or give one to a crystal that really has none."], "caution": "Some of these results are doubtful; see the notes after them.", "values": {"sites": {"Na1": {"Vzz_1e21_V_per_m2": 1.07, "asymmetry": 0.09, "Vzz_axis": "along a (towards a neighbouring O)", "isotope": "23Na", "quadrupole_coupling_size_MHz": 2.69, "highest_NQR_line_MHz": 1.35}, "Na2": {"Vzz_1e21_V_per_m2": -1.86, "asymmetry": 0.06, "Vzz_axis": "along a (towards a neighbouring O)", "isotope": "23Na", "quadrupole_coupling_size_MHz": 4.68, "highest_NQR_line_MHz": 2.34}, "Ba": {"Vzz_1e21_V_per_m2": 7.39, "asymmetry": 0.76, "isotope": "137Ba", "quadrupole_coupling_size_MHz": 42.1, "highest_NQR_line_MHz": 23.0}, "Tc1": {"Vzz_1e21_V_per_m2": -5.64, "asymmetry": 0.64, "isotope": "99Tc", "quadrupole_coupling_size_MHz": 17.6, "highest_NQR_line_MHz": 2.83}, "Tc2": {"Vzz_1e21_V_per_m2": 23.4, "asymmetry": 0.7, "isotope": "99Tc", "quadrupole_coupling_size_MHz": 73.0, "highest_NQR_line_MHz": 11.7}, "O1": {"Vzz_1e21_V_per_m2": 2.7, "asymmetry": 0.59, "isotope": "17O", "quadrupole_coupling_size_MHz": 1.67, "highest_NQR_line_MHz": 0.473}, "O2": {"Vzz_1e21_V_per_m2": -4.08, "asymmetry": 0.03, "isotope": "17O", "quadrupole_coupling_size_MHz": 2.53, "highest_NQR_line_MHz": 0.758}, "O3": {"Vzz_1e21_V_per_m2": 3.76, "asymmetry": 0.25, "isotope": "17O", "quadrupole_coupling_size_MHz": 2.32, "highest_NQR_line_MHz": 0.689}, "O4": {"Vzz_1e21_V_per_m2": 3.95, "asymmetry": 0.82, "isotope": "17O", "quadrupole_coupling_size_MHz": 2.44, "highest_NQR_line_MHz": 0.665}, "O5": {"Vzz_1e21_V_per_m2": 4.37, "asymmetry": 0.96, "isotope": "17O", "quadrupole_coupling_size_MHz": 2.71, "highest_NQR_line_MHz": 0.72}, "O6": {"Vzz_1e21_V_per_m2": -1.38, "asymmetry": 0.03, "isotope": "17O", "quadrupole_coupling_size_MHz": 0.852, "highest_NQR_line_MHz": 0.256}, "O7": {"Vzz_1e21_V_per_m2": -8.47, "asymmetry": 0.67, "isotope": "17O", "quadrupole_coupling_size_MHz": 5.24, "highest_NQR_line_MHz": 1.46}}}, "structure": {"cell": {"a": 8.566, "b": 8.13, "c": 8.374}, "sites": [["Na", "2a", 0, 0, 0], ["Na", "2b", 0.5, 0, 0.4747], ["Ba", "8f", 0.2228, 0.2478, 0.2541], ["Tc", "2a", 0, 0, 0.5047], ["Tc", "2b", 0.5, 0, 0.9983], ["O", "2a", 0, 0, 0.2694], ["O", "2a", 0, 0, 0.7326], ["O", "2b", 0.5, 0, 0.2077], ["O", "4c", 0.2311, 0, 0.5074], ["O", "4c", 0.2775, 0, 0.979], ["O", "4d", 0, 0.2277, 0.4979], ["O", "4e", 0.5, 0.1994, 0.8948]], "relaxed_in": "r²SCAN", "starting_structure": "a guess, made by putting other elements into another crystal's structure, and relaxing or resizing it with learned potentials"}, "ground_state": {"method": "r²SCAN", "program": "dft", "energy_above_hull_meV_per_atom": 0, "magnetic_order": "ferromagnetic", "kind_of_order_is_decided_in_this_method": false}, "notes_on_the_results": {"notes": ["Where the asymmetry is near 1, Vzz's sign and axis say little.", "The remaining notes are on the crystal's structure and ground state.", "The magnetic order is undecided, since the lowest states are too close to rank with confidence.", "The gap depends on the order: in r²SCAN and on the same k-points, another state, with opposed spins and no net moment, has a gap that is 0.26 eV wider.", "Without a U, the gap in r²SCAN of a compound with moments on an open d shell can be several times too narrow."]}, "run_times": {"this_property": ["r²SCAN single point with electric field gradients (19 atoms, 192 k-points, spin-polarised): 46 s on 16 vCPUs (Intel Xeon)."]}}